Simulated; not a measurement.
{"formula": "GaTe", "space_group": "C2/m", "property": "the electronic and static permittivities, Born charges and optical vibrations at Γ", "method": {"name": "the dielectric response, starting from the crystal as relaxed in HSE06", "program": "our DFT code", "as_run": ["Our DFT code calculated the response to a field and the vibrations at Γ by perturbation theory in HSE06, for the relaxed crystal. The force constants come from a coarser k-mesh than usual, and are corrected by the change that r²SCAN shows between the two."], "in_general": "Perturbation theory gives the electronic permittivity and, except in most magnets, the Born charges. Where it can't take the ground state's functional, another stands in. Harmonic vibrations give the ions' part. Against measurements, r²SCAN's electronic permittivity was typically 5% off (HSE06's 2%), at worst 31% high or 66% low, and the top frequency 3%. Across 120 crystals, r²SCAN's static permittivity was typically 4% off below 20, and 21% above. Our DFT code gives the electrons' response and force constants. A repeat uses VASP. Our own scripts take slopes where runs give only forces or Berry phases, impose symmetry and sum rules, find the modes, and apply Gonze and Lee's formulas."}, "notes": ["Our DFT code calculated the response to a field and the vibrations at Γ by perturbation theory in HSE06, for the relaxed crystal. The force constants come from a coarser k-mesh than usual, and are corrected by the change that r²SCAN shows between the two."], "caution": "Some of these results are doubtful; see the notes after them.", "values": {"electronic_permittivity": null, "static_permittivity": null, "refractive_index": null, "birefringence": null, "lowest_optical_vibration_at_Γ_in_cm⁻¹": null, "highest_vibration_at_Γ_without_the_longitudinal_shift_in_cm⁻¹": null, "highest_vibration_at_Γ_with_the_longitudinal_shift_in_cm⁻¹": null}, "structure": {"cell": {"a": 18.745, "b": 4.11, "c": 11.027, "beta": 109.32}, "sites": [["Ga", "4i", 0.0621, 0, 0.0847], ["Ga", "4i", 0.2641, 0, 0.6938], ["Ga", "4i", 0.3589, 0, 0.5862], ["Te", "4i", 0.0474, 0, 0.3196], ["Te", "4i", 0.3313, 0, 0.3342], ["Te", "4i", 0.3513, 0, 0.9395]], "relaxed_in": "HSE06", "starting_structure": "a measured one from the Crystallography Open Database"}, "notes_on_the_results": {"notes": ["This tool's values are printed only as calculated, and are too unsure to count as results. The response to a field didn't converge with the k-points of our usual mesh, and a run on a finer one gave no result.", "Electronic permittivity ε∞, with the ions held: 7.86 along b, and from 4.82 to 7.64 in the plane of a and c, with a mean of 6.77. Well below the gap and above the vibrations, the mean gives a refractive index of 2.602, and the birefringence is 0.608. Light that passes straight through the layers has indices of 2.764 and 2.803, which differ by 0.039.", "Born charges in e, as means over directions: Ga1 +1.70 (principal values +0.73, +2.17 and +2.20), Ga2 +1.69 (principal values +0.53, +2.13 and +2.40), Ga3 +1.65 (principal values +0.55, +2.17 and +2.24), Te1 −1.66 (principal values −2.27, −2.09 and −0.62), Te2 −1.62 (principal values −2.34, −1.92 and −0.60), Te3 −1.75 (principal values −2.44, −2.22 and −0.60).", "Static permittivity, with the ions free and the cell held: 10.7 along b, and from 5.01 to 10.5 in the plane of a and c, with a mean of 8.73. For a field straight across the layers it is 5.01. Of the 1.96 that the ions add to the mean, 0.91 comes from the vibration at 174 cm⁻¹ (kinetic energy 65% Ga and 35% Te), 0.49 from that at 143 cm⁻¹ (50% Te and 50% Ga) and 0.28 from that at 198 cm⁻¹ (72% Ga and 28% Te). The polar vibrations' mean frequency, weighted by what each adds and taken over inverse squares, is 167 cm⁻¹. That leaves out those under 143 cm⁻¹, which together add only 0.10.", "Optical vibrations at Γ, without the longitudinal shift, run from 40 to 284 cm⁻¹, and number 33. The lowest one's kinetic energy is 66% Te and 34% Ga, and the highest one's 93% Ga. With the field that a long polar wave brings, the polar vibrations reach 275 cm⁻¹ at most, so the highest frequency is still the 284 of one that isn't polar."], "on_the_method": {"caveats": ["This tool's values are printed only as calculated, and are too unsure to count as results."]}}, "run_times": {"this_calculation": ["Our DFT code, HSE06 DFPT Γ-point phonons with their ground state (12 atoms, 15 k-points): 31 min on 32 vCPUs (Intel Xeon).", "Our DFT code, r²SCAN DFPT Γ-point phonons with their ground state, 2 runs (12 atoms): 8.9 min (15 k-points) and 20 min (60 k-points) on 16 vCPUs.", "Our DFT code, HSE06 single point (12 atoms, 15 k-points): 2.8 min on 16 vCPUs (Intel Xeon).", "Our DFT code, HSE06 DFPT permittivity and Born charges with their ground state (12 atoms, 15 k-points): 13 min on 32 vCPUs (Intel Xeon).", "Our DFT code, r²SCAN DFPT permittivity and Born charges with their ground state, 2 runs (12 atoms): 45 s (15 k-points) and 12 min (60 k-points, 648-point k-mesh for the field's response in a reduced basis) on 16 vCPUs (AMD EPYC).", "Our DFT code, HSE06 DFPT permittivity and Born charges with their ground state, unfinished (12 atoms, 60 k-points): 10 h on 32 vCPUs (AMD EPYC).", "Together these used 355 vCPU-hours."]}}